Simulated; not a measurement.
{"formula": "Ce2Ti2SiO9", "space_group": "C2/m", "property": "electric field gradients and quadrupole couplings", "method": {"name": "r²SCAN+U (U = 1 eV on Ce and 1.4 eV on Ti)", "program": "dft", "known_error": "In our tests on 74 crystals, none a known magnet or with a U, 83 quadrupole couplings lay typically 10% from the measured ones, but small ones can be far off, and in four salts with nearly degenerate d orbitals Fe's Mössbauer splittings were mostly 1.6 to 3 times too large."}, "notes": ["The gradients are for atoms at rest. Vzz is the tensor's principal value of largest size. A coupling is the size of eQVzz/h, for the isotope's tabulated quadrupole moment Q (Stone, IAEA, INDC(NDS)-0833, 2021). A site's number counts its element's sites in the structure's order.", "Spin–orbit coupling is left out, which can move the gradients at and beside Ce. In our tests it moved some heavy elements' by next to nothing, and Bi's in Bi₂Se₃ by over half.", "The gradients are those of the magnetic state, whose order, uneven filling of the orbitals or slight distortion can give a site a gradient or an asymmetry that the structure's symmetry forbids. Where it makes a site's atoms differ, the largest is given. An NQR line leaves out the hyperfine field of that order, which would split it.", "The remaining notes are on the crystal's structure and ground state.", "In our tests on UO₂, CeO₂ and CeF₃, the gap in r²SCAN+U was about 1 to 3 eV too narrow (against the measured gaps in Chen and Kaltsoyannis, J. Phys. Chem. C 126, 11426, 2022; Lukens et al., Chemical Science, 2023; and Itoh et al., Journal of Luminescence, 2009).", "r²SCAN+U can choose the wrong magnetic order, or give one to a crystal that really has none."], "caution": "Some of these results are doubtful; see the notes after them.", "values": {"sites": {"Ce1": {"Vzz_1e21_V_per_m2": null}, "Ce2": {"Vzz_1e21_V_per_m2": null}, "Ti1": {"Vzz_1e21_V_per_m2": -1.76, "asymmetry": 0.99, "isotope": "49Ti", "quadrupole_coupling_size_MHz": 10.5, "highest_NQR_line_MHz": 2.01}, "Ti2": {"Vzz_1e21_V_per_m2": 5.48, "asymmetry": 0.08, "Vzz_axis": "at 89° to its shortest bond (to O)", "isotope": "49Ti", "quadrupole_coupling_size_MHz": 32.7, "highest_NQR_line_MHz": 7.0}, "Si": {"Vzz_1e21_V_per_m2": -2.62, "asymmetry": 0.12}, "O1": {"Vzz_1e21_V_per_m2": -1.89, "asymmetry": 0.6, "isotope": "17O", "quadrupole_coupling_size_MHz": 1.17, "highest_NQR_line_MHz": 0.33}, "O2": {"Vzz_1e21_V_per_m2": 0.77, "asymmetry": 0.35, "isotope": "17O", "quadrupole_coupling_size_MHz": 0.479, "highest_NQR_line_MHz": 0.141}, "O3": {"Vzz_1e21_V_per_m2": 3.53, "asymmetry": 0.18, "isotope": "17O", "quadrupole_coupling_size_MHz": 2.18, "highest_NQR_line_MHz": 0.651}, "O4": {"Vzz_1e21_V_per_m2": 4.71, "asymmetry": 0.09, "isotope": "17O", "quadrupole_coupling_size_MHz": 2.91, "highest_NQR_line_MHz": 0.873}, "O5": {"Vzz_1e21_V_per_m2": -2.84, "asymmetry": 0.85, "isotope": "17O", "quadrupole_coupling_size_MHz": 1.76, "highest_NQR_line_MHz": 0.477}, "O6": {"Vzz_1e21_V_per_m2": 3.93, "asymmetry": 0.43, "isotope": "17O", "quadrupole_coupling_size_MHz": 2.43, "highest_NQR_line_MHz": 0.706}, "O7": {"Vzz_1e21_V_per_m2": -1.26, "asymmetry": 0.6, "isotope": "17O", "quadrupole_coupling_size_MHz": 0.781, "highest_NQR_line_MHz": 0.221}}}, "structure": {"cell": {"a": 16.933, "b": 5.741, "c": 7.61, "beta": 111.17}, "sites": [["Ce", "4i", 0.1045, 0, 0.6929], ["Ce", "4i", 0.2102, 0, 0.3031], ["Ti", "4g", 0, 0.2422, 0], ["Ti", "4i", 0.4172, 0, 0.549], ["Si", "4i", 0.3371, 0, 0.0205], ["O", "4h", 0, 0.2759, 0.5], ["O", "4i", 0.0236, 0, 0.1796], ["O", "4i", 0.2427, 0, 0.8722], ["O", "4i", 0.3466, 0, 0.2391], ["O", "4i", 0.473, 0, 0.8137], ["O", "8j", 0.1183, 0.2576, 0.0154], ["O", "8j", 0.1614, 0.2586, 0.4816]], "relaxed_in": "r²SCAN+U (U = 1 eV on Ce and 1.4 eV on Ti)", "starting_structure": "a calculated one from the Materials Project"}, "ground_state": {"method": "r²SCAN+U", "program": "dft", "energy_above_hull_meV_per_atom": 1, "magnetic_order": "antiferromagnetic", "kind_of_order_is_decided_in_this_method": false}, "notes_on_the_results": {"notes": ["In 10²¹ V/m², Vzz comes out as −20.3 (asymmetry 0.23) at Ce1 and −7.52 (asymmetry 0.51) at Ce2. That isn't given as a value, since the f shell may be partly filled, and this calculation can't be relied on for which of its orbitals are filled.", "Where the asymmetry is near 1, Vzz's sign and axis say little.", "The remaining notes are on the crystal's structure and ground state.", "The magnetic order is undecided, since the lowest states are too close to rank with confidence.", "The electrons with a U may settle in several states, and this is the lowest that a search found in this cell."]}, "run_times": {"this_property": ["r²SCAN+U single point with electric field gradients (28 atoms, 120 k-points, spin-polarised): 96 s on 16 vCPUs (AMD EPYC)."]}}